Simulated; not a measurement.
{"formula": "Gd2In", "space_group": "P6_3/mmc", "property": "magnetic moments under pressure", "method": {"name": "r²SCAN, from cells of slightly less and more volume with the shape and atoms relaxed, at 0 K", "program": "dft", "known_error": "In our tests of r²SCAN on three strongly magnetic metals, the net moment's fall with pressure was within 12% of the measured one in two of them, but three times too small in YFe₂, and in 29 crystals whose d ln m/d ln V was 1 or more, another meta-GGA found no magnetic order in half, and typically differed by a factor of two in the rest."}, "notes": ["The remaining notes are on the crystal's structure and ground state.", "r²SCAN can choose the wrong magnetic order in a metal."], "caution": "The crystal's structure or ground state is in some doubt; see the notes after the results.", "structure": {"cell": {"a": 5.438, "c": 6.762}, "sites": [["Gd", "2a", 0, 0, 0], ["Gd", "2c", "1/3", "2/3", 0.25], ["In", "2d", "1/3", "2/3", 0.75]], "relaxed_in": "r²SCAN", "starting_structure": "a measured one from the Crystallography Open Database"}, "values": {"log_moment_slope_with_log_volume": 0.03, "hydrostatic_bulk_modulus_GPa": 53.6}, "ground_state": {"method": "r²SCAN", "program": "dft", "energy_above_hull_meV_per_atom": 0, "magnetic_order": "ferromagnetic", "kind_of_order_is_decided_in_this_method": false}, "notes_on_the_results": {"notes": ["With 2% less and more volume (steps of 0.02 in ln V), and the shape and atoms relaxed, in the same magnetic order, the pressure changes by +1.11 and −1.03 GPa, which is a bulk modulus of 53.6 GPa. Each 1% of volume changes a by 0.31% and c by 0.38%.", "The integral of the spin density's size, which is 5.25 μB per atom, changes by −0.06% when squeezed and by +0.06% when stretched, so d ln m/d ln V is 0.03. The net moment changes by +0.003 and −0.003 μB per formula unit.", "The remaining notes are on the crystal's structure and ground state.", "The magnetic order is undecided, since the lowest states are too close to rank with confidence."]}, "run_times": {"this_property": ["r²SCAN relaxation in a fixed cell, 5 runs (6 atoms, 648 k-points, spin-polarised, 1 step): 12 to 18 s each on 16 vCPUs (AMD EPYC), summing to 75 s."]}}